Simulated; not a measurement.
{"molecule": "PHBr2", "what": "The cross section and rate for the ionisation of dibromophosphine by electrons, with its polarisability, in the gas", "formula": "HBr2P", "about": "Each species is calculated as one molecule in vacuum, in its lowest form found. Molecules are chosen to fill series, and some have never been made.", "series": ["The ions of MHBr2, in the gas", "The ions of PBr2X, in the gas", "The ions of PHX2, in the gas", "The ions of PH₃₋ₙBrₙ, in the gas", "The ions of PHBrₙ, in the gas"], "method": {"structure": "The lowest form found of the neutral, a singlet, from starts that the learned potential OrbMol-v2 proposed. It was relaxed in ωB97X-D3(BJ), in PySCF.", "cross_section": "The binary-encounter-Bethe (BEB) model of Kim and Rudd (Phys. Rev. A 50, 3954), a formula with no fitted constant, on the binding and kinetic energies of Hartree–Fock orbitals from PySCF 2.15.1. Those are in def2-TZVP. The level with the largest share (94%) of the orbital that ωB97X-D3(BJ)'s ion lacks is moved to ωB97M-V's vertical ionisation energy, as is any that lies above that, and the others keep Hartree–Fock's energies, which are often too deep. The rates depend strongly on those levels, so they're rougher than the peak. It's the total over all the ions that a collision gives, but leaves out excitation followed by autoionisation. Orbitals of like energies are listed together. Atoms beyond Ne have that basis uncontracted, and SBKJC core potentials, after Huo and Kim (Chem. Phys. Lett. 319, 576). Ionisation from those cores is left out.", "on_G₀W₀'s_levels": "The same sum, on ωB97X-D3(BJ)'s orbitals in that basis, with their binding energies from PySCF's G₀W₀ (density-fitted, by analytic continuation), and with no level moved. Each estimates a band of the photoelectron spectrum, without spin–orbit coupling, though beyond about 20 eV a real band often breaks up into satellites. Levels that DFT puts deeper than 40 eV only keep DFT's energies, and are marked so. A level's make-up is Löwdin's, in the free atoms' orbitals.", "dipole_and_polarisability": "ωB97M-V without its VV10 term, in PySCF, with all electrons in x2c-TZVPPall and diffuse functions. The polarisability is the electronic part alone, from the dipole in small static fields."}, "checks_against_measurements": ["On 13 measured peak cross sections of main-group molecules (etchants, CO2 and halides of Si, Ga, Ge and Sn), BEB on Hartree–Fock's levels is off by a mean of 1.54 Å² (20.6%), and it misses the limits that were set beforehand (20% in values, 50% in their differences, and 85% of those with the right sign). Its mean signed error is -9.8%, and its largest is 3.71 Å². Its differences between related molecules are 38% off, and 10 of the 11 that are clearly not zero have the right sign. On those 13, BEB on G₀W₀'s levels is off by 22.7%, and misses the limits too. On 7 more (alcohols, oxides of nitrogen and C2H2), which are too few to judge, the two are off by 12.5% and 20.6%, or 16.1% and 19.5% with a rough value for SiMe4.", "The rates, and the cross sections away from the peak, aren't checked.", "On 240 measured photoelectron bands up to 20 eV, of 50 small closed-shell molecules with no metal (matched in order), G₀W₀ is off by a mean of 0.24 eV (1.6%) and at most 1.0 eV, which passes the limit of 3% that was set beforehand. On 58 measured first bands of closed shells, many with heavy atoms, G₀W₀ is off by a mean of 0.15 eV (1.3%) and at most 0.5 eV, which passes the limit of 3% that was set beforehand. Radicals' aren't checked.", "On 16 measured polarisabilities (of hydrides, halides, three metallocenes and OsO4), ωB97M-V is off by a mean of 0.31 Å³ (3.6%), which passes the limit of 6% that was set beforehand, as do its trends. Its mean signed error is -2.2%, and its largest is 0.93 Å³. Its differences between related molecules are 11% off, and 23 of the 23 that are clearly not zero have the right sign."], "vertical_ionisation_energy_eV": {"ωB97M-V": 9.85, "PBE0-D3(BJ)": 9.65, "r²SCAN-D4": 9.52, "B2GP-PLYP-D3(BJ)": 9.75, "CCSD(T)": 9.87}, "Hartree–Fock_orbitals_[binding_eV,kinetic_eV,electrons]": [[10.2, 18.7, 2, "moved to the ionisation energy"], [11.3, 19.5, 2], [11.8, 18.4, 4], [13.5, 15.3, 2], [14.4, 18.0, 2], [15.5, 16.1, 2], [22.2, 13.3, 2], [28.3, 13.6, 2], [29.7, 11.0, 2]], "BEB_cross_section_Å²": {"10 eV": 0.027, "12 eV": 0.531, "15 eV": 2.29, "20 eV": 5.33, "30 eV": 8.92, "50 eV": 11.4, "70 eV": 11.5, "100 eV": 10.7, "200 eV": 7.99, "500 eV": 4.45, "1000 eV": 2.64}, "its_peak": {"eV": 62, "Å²": 11.6}, "BEB_rate_coefficient_for_Maxwellian_electrons_m³_per_s": {"kT = 2 eV": {"value": 3.5e-16, "with_the_methods'_highest_and_lowest_ionisation_energies": [3.5e-16, 3.9e-16]}, "kT = 3 eV": {"value": 2.9e-15, "with_the_methods'_highest_and_lowest_ionisation_energies": [2.9e-15, 3.1e-15]}, "kT = 5 eV": {"value": 1.9e-14, "with_the_methods'_highest_and_lowest_ionisation_energies": [1.9e-14, 1.9e-14]}, "kT = 10 eV": {"value": 9.1e-14, "with_the_methods'_highest_and_lowest_ionisation_energies": [9.1e-14, 9.3e-14]}}, "on_G₀W₀'s_levels": {"G₀W₀_levels_[binding_eV,kinetic_eV,electrons,make-up]": [[9.9, 19.1, 2, "55% Br 4p, 29% P 3p"], [10.8, 19.6, 2, "99% Br 4p"], [11.3, 18.6, 4, "94% Br 4p"], [12.7, 15.2, 2, "63% Br 4p, 30% P 3p"], [13.8, 18.0, 2, "67% Br 4p, 25% P 3p"], [14.6, 16.1, 2, "39% P 3p, 33% Br 4p"], [19.9, 13.5, 2, "44% P 3s, 22% Br 4s"], [24.5, 13.8, 2, "89% Br 4s"], [25.6, 11.1, 2, "70% Br 4s"]], "BEB_cross_section_Å²": {"10 eV": 0.0133, "12 eV": 0.739, "15 eV": 2.79, "20 eV": 6.05, "30 eV": 9.99, "50 eV": 12.5, "70 eV": 12.5, "100 eV": 11.6, "200 eV": 8.59, "500 eV": 4.76, "1000 eV": 2.81}, "its_peak": {"eV": 60, "Å²": 12.7}, "BEB_rate_coefficient_for_Maxwellian_electrons_m³_per_s": {"kT = 2 eV": 4.2e-16, "kT = 3 eV": 3.5e-15, "kT = 5 eV": 2.2e-14, "kT = 10 eV": 1e-13}, "agreement": "Its first level, at 9.92 eV, is within 1% of ωB97M-V's vertical ionisation energy without its spin–orbit shift. Its peak is 9% above that on Hartree–Fock's levels, and its rate at kT = 3 eV is 18% above theirs."}, "in_ωB97M-V": {"dipole_moment_D": 1.09, "mean_polarisability_Å³": 10.7}, "atoms_in_ωB97X-D3(BJ)_Å": "P 0.000 0.000 0.000; H 1.225 -0.637 -0.300; Br 0.904 1.995 0.301; Br -0.113 -0.786 2.064", "run_times": ["ωB97X-D3(BJ) relaxations of a neutral species, with its vibrations, and its single points in four functionals and with spin–orbit coupling, and its ions at that structure, its Hartree–Fock orbitals and its dipole in small fields, in PySCF (4 atoms): 265 s on 4 vCPUs (AMD EPYC).", "ωB97X-D3(BJ) single points of a neutral and its cation, with the neutral's Hartree–Fock orbitals and G0W0 levels, in PySCF (4 atoms): 46 s on 4 vCPUs (AMD EPYC)."]}